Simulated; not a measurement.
{"formula": "Ca3PdGa2", "space_group": "Pnma", "property": "electric field gradients and quadrupole couplings", "method": {"name": "r²SCAN", "program": "our DFT code", "known_error": "In our tests on 74 crystals, 83 quadrupole couplings of various elements lay typically 10% from the measured ones, and within 25% four times in five, though small ones can be far off."}, "notes": ["The gradients are for atoms at rest. Vzz is the tensor's principal value of largest size. A coupling is the size of eQVzz/h, for the isotope's tabulated quadrupole moment Q (Stone, IAEA, INDC(NDS)-0833, 2021). A site's number counts its element's sites in the structure's order.", "The gradient at Pd is what is left of large parts that cancel. In our repeats of gradients over 0.3 × 10²¹ V/m² that passed our other checks, our DFT code's and VASP's sizes differed by over a quarter at 3 of 36 sites of Pd and 12 of 55 of Pt."], "caution": "Some of these results are doubtful; see the notes after them.", "values": {"sites": {"Ca1": {"Vzz_1e21_V_per_m2": 1.01, "asymmetry": 0.74, "isotope": "43Ca", "quadrupole_coupling_size_MHz": 0.995, "highest_NQR_line_MHz": 0.201}, "Ca2": {"Vzz_1e21_V_per_m2": -1.94, "asymmetry": 0.03, "isotope": "43Ca", "quadrupole_coupling_size_MHz": 1.92, "highest_NQR_line_MHz": 0.411}, "Ca3": {"Vzz_1e21_V_per_m2": 2.57, "asymmetry": 0.52, "isotope": "43Ca", "quadrupole_coupling_size_MHz": 2.53, "highest_NQR_line_MHz": 0.528}, "Pd": {"Vzz_1e21_V_per_m2": 8.64, "asymmetry": 0.08, "isotope": "105Pd", "quadrupole_coupling_size_MHz": 138, "highest_NQR_line_MHz": 41.3}, "Ga1": {"Vzz_1e21_V_per_m2": -4.01, "asymmetry": 0.21, "Vzz_axis": "at 19° to its shortest bond (to Pd)", "isotope": "69Ga", "quadrupole_coupling_size_MHz": 16.6, "highest_NQR_line_MHz": 8.36}, "Ga2": {"Vzz_1e21_V_per_m2": 8.94, "asymmetry": 0.18, "Vzz_axis": "at 88° to its shortest bond (to Pd)", "isotope": "69Ga", "quadrupole_coupling_size_MHz": 37.0, "highest_NQR_line_MHz": 18.6}}}, "structure": {"cell": {"a": 12.046, "b": 4.372, "c": 11.85}, "sites": [["Ca", "4c", 0.0553, 0.25, 0.1188], ["Ca", "4c", 0.2118, 0.25, 0.8034], ["Ca", "4c", 0.3866, 0.25, 0.0579], ["Pd", "4c", 0.1219, 0.25, 0.369], ["Ga", "4c", 0.2944, 0.25, 0.4997], ["Ga", "4c", 0.4691, 0.25, 0.8041]], "relaxed_in": "r²SCAN", "starting_structure": "a calculated one from the Alexandria database"}, "ground_state": {"method": "r²SCAN", "program": "our DFT code", "energy_above_hull_meV_per_atom": 58, "magnetic_order": "none"}, "notes_on_the_results": {"notes": ["By Löwdin's projections, Ga1's p orbital along the axis of Vzz holds 0.90 electrons, and the two across it 0.89 each on average; Ga2's p orbital along the axis of Vzz holds 0.76 electrons, and the two across it 0.91 each on average. These counts move charge from anions to cations, so they compare only between sites with like neighbours, and to about 0.03 electron. In our tests an imbalance of under 0.2 electron followed the gradient poorly.", "At Ca1, Ca2, Ca3 and Pd, a coarser mesh of k-points may change the gradient by up to a quarter, or by 0.04 × 10²¹ V/m² where it is small."]}, "run_times": {"this_property": ["Our DFT code, r²SCAN single point with electric field gradients, 2 runs (24 atoms): 13 s (144 k-points) and 2.0 min (320 k-points) on 16 vCPUs.", "Our DFT code, r²SCAN single point (24 atoms, 144 k-points): 21 s on 16 vCPUs (AMD EPYC).", "Together these used 41 vCPU-minutes."]}}